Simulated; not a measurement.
{"formula": "YScAuZn", "space_group": "F-43m", "property": "optical response and colour of a metal", "method": {"name": "r²SCAN", "program": "dft", "known_error": "In our tests on 21 metals, its reflectance near 633 nm missed the measured one by 4 percentage points in the median, but by 19 to 28 in copper, TiN and AuAl₂, and in an earlier test by 38 in VN."}, "notes": ["The spectrum is that of independent particles, without local fields or spin–orbit coupling. The free electrons' damping isn't calculated, but taken as 0.1 eV. The transitions between bands are smeared by 0.1 eV, and their lifetimes, which would smooth peaks and dips, are left out.", "A reflectance is a flat surface's at normal incidence, and the colour is that of its mirror reflection in daylight. They and ε are means over polarisations. The film is free-standing and has that mean ε, and the sunlight is AM1.5G. The sphere is far smaller than the wavelength, and a value for a range is a mean over photon energy. The dip is the lowest clear local minimum from 390 to 750 nm, and its place is only rough.", "r²SCAN puts the filled d bands of Au too high, so any transitions from them begin too low, in a true metal by some tenths of an eV.", "The lowest plasmon is taken as the first energy at which ε₁ rises through zero with an ε₂ under 2, or under 5 if that zero is sharp. The strongest peak of energy loss can lie far higher. Over 8 eV ε₁ often grazes zero, so the plasmon can be many eV wide, and another zero could have counted. Its energy hasn't been tested against measurement."], "structure": {"cell": {"a": 6.948}, "sites": [["Y", "4a", 0, 0, 0], ["Sc", "4b", 0.5, 0.5, 0.5], ["Au", "4c", 0.25, 0.25, 0.25], ["Zn", "4d", 0.75, 0.75, 0.75]], "relaxed_in": "r²SCAN", "starting_structure": "a calculated one from the Alexandria database"}, "values": {"unscreened_plasma_energy_of_free_electrons_eV": 4.7, "lowest_plasmon_eV": 12.41, "interband_onset_eV": null, "reflectance_percent": {"450 nm": 33, "550 nm": 37, "633 nm": 46, "650 nm": 48}, "permittivity_at_633_nm": {"ε1": -2.0, "ε2": 9.6}, "dip_in_reflectance": {"wavelength_nm": 440, "reflectance_percent": 33}, "interband_ε2": {"0.5 eV": 58, "0.75 eV": 24, "1 eV": 12, "1.25 eV": 14, "1.5 eV": 13, "2 eV": 8.9, "3 eV": 10, "5 eV": 7.8}, "plasmonic_quality_−ε1/ε2_at_633_nm": 0.21, "colour_CIELAB": {"L*": 68, "a*": 6, "b*": 6, "C*": 8}, "sunlight_absorbed_by_an_opaque_piece_percent": 46, "daylight_through_a_10_nm_film_percent": 46, "absorption_of_a_small_sphere_in_water_um2_per_um3": {"400 to 700 nm": 21, "700 to 1350 nm": 9.5}, "mean_interband_ε2_from_800_to_2500_nm": 20}, "ground_state": {"method": "r²SCAN", "program": "dft", "energy_above_hull_meV_per_atom": 65, "magnetic_order": "none"}, "notes_on_the_results": {"notes": ["The mean ε₁ first rises through zero at 2.14 eV, but with an ε₂ of 8.5 that is too damped to count as a plasmon. The lowest zero that is sharp, or has little loss, is the plasmon at 12.41 eV.", "Up to 8 eV, the mean ε₂ of the transitions between bands has local peaks of 12 at 3.3 eV, 8.7 at 5.5 eV and 6.7 at 6.5 eV. It is already over 1 at 0.3 eV, the lowest energy that is looked at, so no onset is given. A clear window, in which it stays under 1 just above the plasmon, is looked for only where the plasmon lies under 5 eV.", "Between 0.5 and 5 eV, a small sphere of it in water absorbs with its most prominent peak at 2.09 eV, where its cross-section for each volume is 23 μm² per μm³ and ε is −0.55 + 8.6i. By 5 eV that cross-section has risen further, to 54. The sphere's plasmon needs ε₁ near −3.5 and a small ε₂."]}, "run_times": {"this_property": ["r²SCAN single point with independent-particle optics (4 atoms, 9×9×9 k-mesh, 62 bands, k·p interpolation between the k-points): 25 s on 4 vCPUs (AMD EPYC)."]}}